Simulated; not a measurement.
{"formula": "Ag", "space_group": "Fm-3m", "property": "sound speeds, the Debye temperature, and rough estimates of the thermal conductivity", "method": {"name": "Christoffel's equation for sound, starting from the crystal as relaxed in revPBE+D3", "program": "dft", "run_in": "revPBE+D3", "by_quantity": ["Debye temperature, longitudinal speed of sound, transverse speed of sound: revPBE+D3, from the elastic constants"], "in_general": "The elastic constants, from strained cells in the ground state's own method, give the speeds and the Debye temperature. Cahill's model gives the conductivity of a glass, and Slack's formula a rough one for the crystal, with no scattering calculated and the anharmonicity guessed from Poisson's ratio. In our test on 51 measured crystals, with r²SCAN's elastic constants, Slack's was typically off by a factor of 2.6, either way. The ground state's own program gives the stresses. Our own scripts fit the elastic constants to them, and apply the published formulas."}, "values": {"longitudinal_sound_speed_of_a_polycrystal_in_km/s": 3.96, "shear_sound_speed_of_a_polycrystal_in_km/s": 1.91, "Debye_mean_of_the_sound_speeds_in_km/s": 2.11, "highest_sound_speed_in_any_direction_in_km/s": 4.28, "lowest_sound_speed_in_any_direction_in_km/s": 1.39, "acoustic_impedance_of_a_polycrystal_in_MRayl": 42.9, "Debye_temperature_from_the_elastic_constants_in_K": 247, "least_lattice_thermal_conductivity_at_300_K_by_Cahill's_model_in_W/(m_K)": 0.63, "lattice_thermal_conductivity_at_300_K_by_Slack's_formula_in_W/(m_K)": null}, "structure": {"cell": {"a": 4.044}, "sites": [["Ag", "4a", 0, 0, 0]], "relaxed_in": "revPBE+D3", "starting_structure": "a measured one from the Crystallography Open Database"}, "notes_on_the_results": {"notes": ["Sound, from the elastic constants by the DFT code's revPBE+D3: in a polycrystal 3.96 km/s lengthwise and 1.91 in shear, from a bulk modulus of 118 GPa, a shear modulus of 39.5 GPa and a density of 10.83 g/cm³. Its acoustic impedance is 42.9 MRayl.", "The three waves' speeds in km/s are 3.66, 2.36 and 2.36 along a. Over all directions they range from 1.39 to 4.28.", "Debye temperature: 247 K, from a mean speed of 2.11 km/s, which is over the single crystal's directions and weights the slowest waves most.", "Cahill's model gives 0.63 W/(m K) at 300 K for the conductivity that its lattice would have as a glass, which is roughly the least that it could have.", "In revPBE+D3 it is a metal, whose electrons carry and scatter heat, so Slack's estimate is left out."]}, "run_times": {"this_calculation": ["revPBE+D3 relaxation in a fixed cell for the elastic constants, 2 runs (1 atom, 28×28×28 k-mesh, 1 step): 18 to 19 s each on 4 vCPUs (AMD EPYC)."]}}